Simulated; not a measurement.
{"formula": "Pt6Cu5Au", "space_group": "Immm", "property": "orbital make-up of the electronic states", "method": {"name": "r²SCAN, with Löwdin's projections of the states", "program": "our DFT code", "known_error": "In our tests on 61 crystals, our DFT code and VASP agreed within 0.05 eV on a centre and 1 point on a share nine times in ten, but another choice of orbitals often changes a share by 10 to 60% of itself, and typically moves a centre by 0.1 eV, or by 0.3 for an early metal's d and 0.7 for a metal's p."}, "notes": ["Our DFT code projects the states on free atoms' orbitals, made orthogonal by Löwdin's method, and our own script averages over energy, so counts and shares are approximate.", "A shell's centre is the mean energy of the middle 80% of its filled states, over all its element's atoms, and its marks are the means around their 10% and 90% points. Its count includes its share of the bonds, so a formally empty shell has one too.", "Energies are from the Fermi level, and states are counted down to −12 eV. A shell may have gaps between its marks, so its centre is a mean and needn't be a level. Weight in a distant band can pull a mark far out, and the centre too.", "Densities of states are of both spins, and are converged to about 5%, except beside narrow peaks and in dips. Those at the Fermi level are averaged over about 0.1 eV, so beside a steep edge they take in its tail.", "The rest of the states lies in shells that aren't named, such as most elements' outer s, or in no orbital, as between the atoms. Most metals' empty p shells aren't projected on, so their neighbours' counts and shares take in part of that weight.", "These states are calculated without spin–orbit coupling, which would split Au 5d and Pt 5d."], "structure": {"cell": {"a": 3.91, "b": 7.339, "c": 11.695}, "sites": [["Pt", "4g", 0, 0.2303, 0], ["Pt", "8l", 0, 0.2611, 0.3307], ["Cu", "2b", 0, 0.5, 0.5], ["Cu", "4i", 0, 0, 0.1738], ["Cu", "4j", 0.5, 0, 0.3362], ["Au", "2c", 0.5, 0.5, 0]], "relaxed_in": "r²SCAN", "starting_structure": "a calculated one from the Alexandria database"}, "values": {"filled_shells": {"Pt 5d": {"electrons_per_atom": 9.1, "centre_eV": -2.9, "lower_mark_eV": -5.5, "upper_mark_eV": -0.5}, "Cu 3d": {"electrons_per_atom": 9.7, "centre_eV": -2.29, "lower_mark_eV": -4.1, "upper_mark_eV": -0.8}, "Au 5d": {"electrons_per_atom": 9.6, "centre_eV": -4.56, "lower_mark_eV": -6.2, "upper_mark_eV": -1.5}}, "states_at_the_fermi_level_per_eV_per_atom": 0.82, "mean_states_per_eV_per_atom_in_ranges_from_the_fermi_level": {"−1.5 to 0 eV": 1.72, "−0.3 to 0 eV": 1.38, "0 to 0.3 eV": 0.49, "0 to 1.5 eV": 0.32}, "shares_at_the_fermi_level_percent": {"Pt 5d": 57, "Cu 3d": 22, "Au 5d": 5, "the rest": 16}, "states_at_the_fermi_level_per_eV_per_atom_of_its_element": {"Pt 5d": 0.93, "Cu 3d": 0.44, "Au 5d": 0.47}}, "ground_state": {"method": "r²SCAN", "program": "our DFT code", "energy_above_hull_meV_per_atom": 52, "magnetic_order": "none"}, "notes_on_the_results": {"notes": ["Within 1.5 eV of the Fermi level the density of states, per eV and atom and averaged over about 0.1 eV, is highest (2.38) at −1.40 eV. Within 1.5 eV of the Fermi level it is lowest (0.19) at +1.45 eV."]}, "run_times": {"this_property": ["Our DFT code, r²SCAN single point with density of states (12 atoms, 10×10×10 k-mesh, 19×19×19 k-mesh for the density of states): 2.0 min on 16 vCPUs (Intel Xeon)."]}}